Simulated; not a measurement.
{"formula": "BeI2", "space_group": "Ibam", "property": "electric field gradients and quadrupole couplings", "method": {"name": "r²SCAN+rVV10", "program": "dft", "known_error": "In our tests on 74 crystals, 83 quadrupole couplings of various elements lay typically 10% from the measured ones, and within 25% four times in five, though small ones can be far off."}, "notes": ["The gradients are for atoms at rest. Vzz is the tensor's principal value of largest size. A coupling is the size of eQVzz/h, for the isotope's tabulated quadrupole moment Q (Stone, IAEA, INDC(NDS)-0833, 2021).", "Spin–orbit coupling is left out, which can move the gradients at and beside I. In our tests it moved some heavy elements' by next to nothing, and Bi's in Bi₂Se₃ by over half.", "The remaining notes are on the crystal's structure and ground state.", "A real form can lie above another if it is made at high pressure or temperature. DFT can also misrank two forms, as r²SCAN puts rutile above anatase, and hcp Co above bcc.", "The gap of a halide in r²SCAN+rVV10 is typically 25 to 35% too narrow, by our tests.", "With spin–orbit coupling a gap in r²SCAN+rVV10 is usually too narrow, so it needn't be nearer the real one than the gap without."], "caution": "The crystal's structure or ground state is in some doubt; see the notes after the results.", "structure": {"cell": {"a": 5.985, "b": 11.329, "c": 6.01}, "sites": [["Be", "4a", 0, 0, 0.25], ["I", "8j", 0.224, 0.1186, 0]], "relaxed_in": "r²SCAN+rVV10", "starting_structure": "a measured one from the Crystallography Open Database"}, "values": {"sites": {"Be": {"Vzz_1e21_V_per_m2": 0.032, "asymmetry": 0.08, "isotope": "9Be", "quadrupole_coupling_size_MHz": 0.04, "highest_NQR_line_MHz": 0.02}, "I": {"Vzz_1e21_V_per_m2": -35.4, "asymmetry": 0.12, "Vzz_axis": "at 90° to its shortest bond (to Be)", "isotope": "127I", "quadrupole_coupling_size_MHz": 588, "highest_NQR_line_MHz": 176}}}, "ground_state": {"method": "r²SCAN+rVV10", "program": "dft", "energy_above_hull_meV_per_atom": 13, "magnetic_order": "none"}, "notes_on_the_results": {"notes": ["Among the atoms of I, Vzz lies along 2 different directions.", "By Löwdin's projections, I's p orbital along the axis of Vzz holds 1.88 electrons, and the two across it 1.60 each on average. These counts move charge from anions to cations, so they compare only between sites with like neighbours, and to about 0.03 electron. In our tests such counts followed large changes of a gradient, but not always those of about 10%.", "The remaining notes are on the crystal's structure and ground state.", "The crystal lies 13 meV per atom above another structure of this formula, a measured one (COD 1526855) in space group I4_1/acd."]}, "run_times": {"this_property": ["r²SCAN+rVV10 single point with electric field gradients (6 atoms, 200 k-points): 14 s on 4 vCPUs (AMD EPYC).", "r²SCAN+rVV10 single point (6 atoms, 200 k-points): 15 s on 4 vCPUs (AMD EPYC).", "Together these used 1.9 vCPU-minutes."]}}